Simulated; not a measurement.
{"formula": "Sc2Fe", "space_group": "I4/mmm", "property": "surface energy and work function", "of": {"face": "(1 0 1)", "termination": "half a plane of Fe, with Sc at 1.12 Å beneath it as cut"}, "method": {"name": "r²SCAN on a slab", "program": "dft"}, "notes": ["The cut leaves half of one plane on each side, and a face that ends in a whole plane can have very different values.", "The slab is bare and stoichiometric. A learned potential (PET-OMat) chose its cut and starting positions, from which r²SCAN relaxed it.", "The remaining notes are on the crystal's structure and ground state.", "r²SCAN puts the magnetic metals Cr, Fe and Co too low in energy beside many of their compounds, so one that has been made can seem unstable, most of all where that element is among its competing phases."], "caution": "Some of these results are doubtful; see the notes after them.", "structure": {"cell": {"a": 3.136, "c": 11.348}, "sites": [["Sc", "4e", 0, 0, 0.3698], ["Fe", "2a", 0, 0, 0]], "relaxed_in": "r²SCAN", "starting_structure": "a calculated one, made by putting other elements into a structure from the Materials Project or the Crystallography Open Database and relaxing it with the learned potential PET-OMat", "slab": {"atoms": 48, "thickness_A": 12.1, "surface_cell": {"a": 6.09, "b": 12.46, "gamma": 103.3}}}, "values": {"surface_energy_J_per_m2": null, "work_function_eV": null}, "ground_state": {"method": "r²SCAN", "program": "dft", "energy_above_hull_meV_per_atom": 110, "magnetic_order": "antiferromagnetic", "kind_of_order_is_decided_in_this_method": false}, "notes_on_the_results": {"notes": ["Those differ slightly, which adds to the error of any difference between the runs, and can by itself fail a check.", "The slab, or the cell that it's set against, may not have kept the crystal's state of spins and orbitals. So its figures are unreliable, and none is given as a value.", "The cut breaks 21.7 Sc–Fe (2.66 Å) and 21.7 Sc–Sc (3.14 to 3.51 Å) bonds per nm², for the two new faces together.", "The remaining notes are on the crystal's structure and ground state.", "The magnetic order is undecided, since the lowest states are too close to rank with confidence. DFT often gives a metal weak moments that the real one lacks, so this one's may not be real."], "on_the_method": {"known_error": "None applies, since it gives no value."}}, "run_times": {"this_property": ["The learned potential PET-OMat, first guess at the structure, which DFT may not use (12 atoms): 9 s on 4 vCPUs (AMD EPYC).", "The learned potential PET-OMat, screening and relaxations of candidate slabs, 3 runs (at most 96 atoms): from 53 s (1 face) to 2.6 min (12 faces) on 16 vCPUs, summing to 4.6 min.", "r²SCAN relaxation in a fixed cell, 3 runs (spin-polarised, cell with vacuum): from 67 s (24 atoms, 45 k-points, 5 steps) to 18 min (60 atoms, 20 k-points, 9 steps) on 16 vCPUs, summing to 24 min.", "r²SCAN single point, 7 runs (spin-polarised): from 60 s (12 atoms, 990 k-points) to 21 min (48 atoms, 45 k-points, cell with vacuum) on 16 vCPUs, summing to 46 min.", "r²SCAN relaxation in a fixed cell, with its SCF unconverged (48 atoms, 18 k-points, spin-polarised, cell with vacuum): 25 min on 16 vCPUs (Intel Xeon).", "r²SCAN relaxation in a fixed cell (48 atoms, 18 k-points, spin-polarised, cell with vacuum, 6 steps): 3.4 h on 32 vCPUs (Intel Xeon).", "Together these used 134 vCPU-hours.", "These runs were for 4 cuts of its faces together."]}}